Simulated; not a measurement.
{"formula": "Ba4HfAs4", "space_group": "P4_2/nmc", "property": "effective masses", "method": {"name": "r²SCAN+rVV10 without spin–orbit coupling or phonons, as the bare bands' conductivity masses, averaged over each edge's carriers at 300 K", "program": "The DFT code and BoltzTraP2 26.3.1", "known_error": "In our tests against HSE06 with spin–orbit coupling, r²SCAN's mean masses were 8% off for the electrons of 12 semiconductors and 13% off for the holes of nine, which were mostly too light."}, "notes": ["A carrier's mass is the harmonic mean over directions.", "The distance to the next band is the least at one k-point, among the states within 0.1 eV of the edge.", "Spin–orbit coupling splits a degenerate valence top, and can make the holes' density-of-states mass lighter.", "Coordinates of k are in the reciprocal axes of the conventional cell."], "caution": "The crystal's structure or ground state is in some doubt; see the notes after the results.", "structure": {"origin_choice": 2, "cell": {"a": 9.409, "c": 7.109}, "sites": [["Ba", "8g", 0.25, 0.0255, 0.584], ["Hf", "2a", 0.75, 0.25, 0.75], ["As", "8g", 0.25, 0.5238, 0.0458]], "relaxed_in": "r²SCAN+rVV10", "starting_structure": "a calculated one from the Alexandria database"}, "values": {"electron_mass_mₑ": 0.67, "electron_masses_by_direction_mₑ": {"in the ab plane": 0.55, "along c": 1.2}, "electron_density_of_states_mass_mₑ": 0.92, "effective_density_of_conduction_states_at_300_K_per_cm3": 2.2e+19, "conduction_bottom_at": "near k = (0, 0, 0.09)", "distance_to_the_next_conduction_band_eV": 0.15, "hole_mass_mₑ": 0.84, "hole_masses_by_direction_mₑ": {"in the ab plane": 0.77, "along c": 0.99}, "hole_density_of_states_mass_mₑ": 1.5, "effective_density_of_valence_states_at_300_K_per_cm3": 4.6e+19, "valence_top_at": "Γ", "distance_to_the_next_valence_band_eV": 0.0}, "ground_state": {"method": "r²SCAN+rVV10", "program": "dft", "energy_above_hull_meV_per_atom": 21, "magnetic_order": "none"}, "notes_on_the_results": {"notes": ["Two bands meet at the valence top.", "The remaining notes are on the crystal's structure and ground state.", "The crystal lies 21 meV per atom above another structure of this formula, one built by analogy with a form of Ba₄TiAs₄, in space group P-43n.", "At its size, the gap in r²SCAN+rVV10 is typically 20 to 40% too narrow, by our tests, and can be under half the real one."]}, "run_times": {"this_property": ["r²SCAN+rVV10 single point with band energies, 6 runs (18 atoms, 16 k-points): from 12 s (bands at 18 k-points) to 59 s (bands at 320 k-points) on 16 vCPUs (AMD EPYC), summing to 3.9 min.", "r²SCAN+rVV10 single point with band energies (18 atoms, 16 k-points, bands at 1 k-point): 21 s on 4 vCPUs (AMD EPYC).", "BoltzTraP2, band interpolation and Boltzmann transport (18 atoms, 10 bands, 349 irreducible k-points): 6 s on 4 vCPUs (AMD EPYC).", "Together these used 64 vCPU-minutes."]}}